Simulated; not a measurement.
{"formula": "HfZr2Au", "space_group": "P4/mmm", "property": "plasma frequency and Fermi velocity", "method": {"name": "r²SCAN", "program": "The DFT code and BoltzTraP2 26.3.1", "known_error": "In our tests on 28 metals, its plasma frequencies missed the measured ones by 13% in the median and were mostly too high, most of all in the magnets Fe and FeSn, at 1.7 and 2.6 times the measured."}, "notes": ["BoltzTraP2 interpolated the bands from 550 irreducible k-points. The sums over the Fermi surface are at 300 K, without spin–orbit coupling. The plasma frequency is Drude's, unscreened. All electrons are taken to have one mean free path λ, which isn't calculated. Correlations that make electrons heavier are left out."], "structure": {"cell": {"a": 3.213, "c": 8.246}, "sites": [["Hf", "1a", 0, 0, 0], ["Zr", "2h", 0.5, 0.5, 0.2644], ["Au", "1b", 0, 0, 0.5]], "relaxed_in": "r²SCAN", "starting_structure": "a calculated one from the Alexandria database"}, "values": {"plasma_frequency_eV": 3.24, "rms_fermi_velocity_1e5_m_per_s": 3.61, "resistivity_times_mean_free_path_1e-16_ohm_m2": 18.7, "lowest_plasma_frequency_eV": 2.79, "highest_plasma_frequency_eV": 3.45, "resistivity_times_mean_free_path_along_best_axis_1e-16_ohm_m2": 16.6, "resistivity_times_mean_free_path_along_worst_axis_1e-16_ohm_m2": 25.1}, "ground_state": {"method": "r²SCAN", "program": "dft", "energy_above_hull_meV_per_atom": 36, "magnetic_order": "none"}, "notes_on_the_results": {"notes": ["The plasma frequency is 3.45 eV in the ab plane and 2.79 along c, with a root mean square of 3.24. On their own k-mesh, these sums have 0.66 states per eV and atom at the Fermi level.", "The resistivity times λ is 16.6 × 10⁻¹⁶ Ω m² in the ab plane and 25.1 along c, with a harmonic mean of 18.7."]}, "run_times": {"this_property": ["r²SCAN single point with band energies, 5 runs (4 atoms, 486 k-points): from 11 s (bands at 93 k-points) to 21 s (bands at 320 k-points) on 4 vCPUs (AMD EPYC), summing to 78 s.", "BoltzTraP2, band interpolation and Boltzmann transport, 3 runs (4 atoms, 5 bands): from 4 s (93 irreducible k-points) to 6 s (550 irreducible k-points) on 4 vCPUs (Intel Xeon), summing to 14 s.", "Together these used 6.1 vCPU-minutes."]}}